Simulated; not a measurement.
{"formula": "CoNi2", "space_group": "I4/mmm", "property": "electric field gradients and quadrupole couplings", "method": {"name": "r²SCAN", "program": "our DFT code", "known_error": "In our tests on 74 crystals, none a known magnet or with a U, 83 quadrupole couplings lay typically 10% from the measured ones, but small ones can be far off, and in four salts with nearly degenerate d orbitals Fe's Mössbauer splittings were mostly 1.6 to 3 times too large."}, "notes": ["The gradients are for atoms at rest. Vzz is the tensor's principal value of largest size. A coupling is the size of eQVzz/h, for the isotope's tabulated quadrupole moment Q (Stone, IAEA, INDC(NDS)-0833, 2021).", "The gradient at Ni is less sure than the known error says. In our repeats of gradients over 0.3 × 10²¹ V/m² that passed our other checks, our DFT code's and VASP's sizes differed by over a quarter at 17 of 48 sites of Ni and 12 of 44 of Ir, against 4% of all others.", "The gradients are those of the magnetic state, whose order, uneven filling of the orbitals or slight distortion can give a site a gradient or an asymmetry that the structure's symmetry forbids. Where it makes a site's atoms differ, the largest is given. An NQR line leaves out the hyperfine field of that order, which would split it.", "The remaining notes are on the crystal's structure and ground state.", "r²SCAN puts the magnetic metals Cr, Fe and Co too low in energy beside many of their compounds, so one that has been made can seem unstable, most of all where that element is among its competing phases.", "r²SCAN can give a metal moments that are too large, or that the real one lacks, and can choose the wrong order."], "caution": "Some of these results are doubtful; see the notes after them.", "structure": {"cell": {"a": 2.448, "c": 10.573}, "sites": [["Co", "2a", 0, 0, 0], ["Ni", "4e", 0, 0, 0.3338]], "relaxed_in": "r²SCAN", "starting_structure": "a calculated one from the Alexandria database"}, "values": {"sites": {"Co": {"Vzz_1e21_V_per_m2": -1.39, "asymmetry": 0.0, "Vzz_axis": "along c", "isotope": "59Co", "quadrupole_coupling_size_MHz": 14.1, "highest_NQR_line_MHz": 3.02}, "Ni": {"Vzz_1e21_V_per_m2": -0.55, "asymmetry": 0.0, "isotope": "61Ni", "quadrupole_coupling_size_MHz": 2.14, "highest_NQR_line_MHz": 1.07}}}, "ground_state": {"method": "r²SCAN", "program": "our DFT code", "energy_above_hull_meV_per_atom": 6, "magnetic_order": "ferromagnetic"}, "notes_on_the_results": {"notes": ["By Löwdin's projections, Co's d orbitals hold 7.73 electrons, and dxy + dx²−y² − (dxz + dyz)/2 − dz² is −0.04, with z along the axis of Vzz. These counts move charge from anions to cations, so they compare only between sites with like neighbours, and to about 0.03 electron. A positive imbalance makes Vzz more positive, but uneven p orbitals, which aren't counted, often outweigh it.", "At Ni, a coarser mesh of k-points may change the gradient by up to a quarter, or by 0.04 × 10²¹ V/m² where it is small."]}, "run_times": {"this_property": ["Our DFT code, r²SCAN single point with electric field gradients (3 atoms, 30,375 k-points, spin-polarised): 67 s on 16 vCPUs (AMD EPYC).", "Our DFT code, r²SCAN single point with electric field gradients (3 atoms, 11,979 k-points, spin-polarised): 97 s on 4 vCPUs (AMD EPYC).", "Our DFT code, r²SCAN single point (3 atoms, 6,561 k-points, spin-polarised): 74 s on 4 vCPUs (AMD EPYC).", "Together these used 29 vCPU-minutes."]}}